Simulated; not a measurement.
{"formula": "Na3Tl4AgCl8", "space_group": "R-3m", "property": "orbital make-up of the electronic states", "method": {"name": "r²SCAN+rVV10, with Löwdin's projections of the states", "program": "our DFT code", "known_error": "In our tests on 61 crystals, our DFT code and VASP agreed within 0.05 eV on a centre and 1 point on a share nine times in ten, but another choice of orbitals often changes a share by 10 to 60% of itself, and typically moves a centre by 0.1 eV, or by 0.3 for an early metal's d and 0.7 for a metal's p."}, "notes": ["Our DFT code projects the states on free atoms' orbitals, made orthogonal by Löwdin's method, and our own script averages over energy, so counts and shares are approximate.", "A shell's centre is the mean energy of the middle 80% of its filled states, over all its element's atoms, and its marks are the means around their 10% and 90% points. Its count includes its share of the bonds, so a formally empty shell has one too.", "Energies are from the valence-band top, and states are counted down to −12 eV, or −17 for Tl 6s, Tl 6p and Cl 3p. A shell may have gaps between its marks, so its centre is a mean and needn't be a level. Weight in a distant band can pull a mark far out, and the centre too.", "The shares of the highest filled and the lowest empty state are means over any states that are degenerate with them. Those within 0.3 eV can differ, since a flatter band nearby can outweigh that state.", "The rest of the states lies in shells that aren't named, such as most elements' outer s, or in no orbital, as between the atoms. Most metals' empty p shells aren't projected on, so their neighbours' counts and shares take in part of that weight.", "These states are calculated without spin–orbit coupling, which would split Tl 6p.", "The remaining notes are on the crystal's structure and ground state.", "r²SCAN+rVV10 puts Cu's and Ag's filled d levels too high, so such a compound's gap is typically 1 to 2 eV too narrow, and can close.", "With spin–orbit coupling a gap in r²SCAN+rVV10 is usually too narrow, so it needn't be nearer the real one than the gap without."], "structure": {"cell": {"a": 8.169, "c": 21.685}, "sites": [["Na", "9d", 0.5, 0, 0.5], ["Tl", "3a", 0, 0, 0], ["Tl", "9e", 0.5, 0, 0], ["Ag", "3b", 0, 0, 0.5], ["Cl", "6c", 0, 0, 0.2366], ["Cl", "18h", 0.166, 0.834, 0.5696]], "relaxed_in": "r²SCAN+rVV10", "starting_structure": "a calculated one from the Alexandria database"}, "values": {"filled_shells": {"Tl 6s": {"electrons_per_atom": 1.9, "centre_eV": -3.88, "lower_mark_eV": -5.5, "upper_mark_eV": -1.0}, "Tl 6p": {"electrons_per_atom": 0.8, "centre_eV": null, "lower_mark_eV": null, "upper_mark_eV": -2.1}, "Ag 4d": {"electrons_per_atom": 9.9, "centre_eV": -1.8, "lower_mark_eV": -3.3, "upper_mark_eV": -0.5}, "Cl 3p": {"electrons_per_atom": 5.6, "centre_eV": -2.55, "lower_mark_eV": -3.9, "upper_mark_eV": -1.2}}, "shares_within_0.3_eV_of_the_valence_band_top_percent": {"Cl 3p": 49, "Ag 4d": 37, "Tl 6s": 12, "Tl 6p": 1, "the rest": 1}, "shares_within_0.3_eV_of_the_conduction_band_bottom_percent": {"Tl 6p": 75, "Cl 3p": 14, "Tl 6s": 1, "the rest": 11}, "shares_of_the_highest_filled_state_percent": {"Cl 3p": 51, "Ag 4d": 35, "Tl 6s": 14, "the rest": 1}, "shares_of_the_lowest_empty_state_percent": {"Tl 6p": 77, "Cl 3p": 13, "the rest": 10}}, "ground_state": {"method": "r²SCAN+rVV10", "program": "our DFT code", "energy_above_hull_meV_per_atom": 38, "magnetic_order": "none"}, "notes_on_the_results": {"notes": ["Part of Tl 6p lies far down, among the s bands, which pull its lower mark down to −14.7 eV, and can pull its centre too, which comes out at −5.25 eV, so neither is given as a value."]}, "run_times": {"this_property": ["Our DFT code, r²SCAN+rVV10 single point with density of states (16 atoms, 4×4×4 k-mesh, 9×9×9 k-mesh for the density of states): 31 s on 16 vCPUs (Intel Xeon)."]}}